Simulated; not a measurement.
{"formula": "Ba3YZr2O9", "space_group": "P-3m1", "property": "orbital make-up of the electronic states", "method": {"name": "r²SCAN, with Löwdin's projections of the states", "program": "our DFT code", "known_error": "In our tests on 61 crystals, our DFT code and VASP agreed within 0.05 eV on a centre and 1 point on a share nine times in ten, but another choice of orbitals often changes a share by 10 to 60% of itself, and typically moves a centre by 0.1 eV, or by 0.3 for an early metal's d and 0.7 for a metal's p."}, "notes": ["Our DFT code projects the states on free atoms' orbitals, made orthogonal by Löwdin's method, and our own script averages over energy, so counts and shares are approximate.", "A shell's centre is the mean energy of the middle 80% of its filled states, over all its element's atoms, and its marks are the means around their 10% and 90% points. Its count includes its share of the bonds, so a formally empty shell has one too.", "What a shell has below the lowest energy that is counted, as in the 2s bands of N, O and F, is left out, so its count can be short.", "Energies are from the Fermi level, and states are counted down to −12 eV, or −17 for Ba 5p. A shell may have gaps between its marks, so its centre is a mean and needn't be a level. Weight in a distant band can pull a mark far out, and the centre too.", "Densities of states are of both spins, and are converged to about 5%, except beside narrow peaks and in dips. Those at the Fermi level are averaged over about 0.1 eV, so beside a steep edge they take in its tail.", "The rest of the states lies in shells that aren't named, such as most elements' outer s, or in no orbital, as between the atoms. Most metals' empty p shells aren't projected on, so their neighbours' counts and shares take in part of that weight.", "The empty d shell of Ba is projected on for the shares, and not for the counts.", "The d shells of Ba and Y are wide enough to take in part of the neighbours' states, so their weight in the filled states and at the Fermi level can be too high.", "These states are calculated without spin–orbit coupling, which would split Ba 5p.", "The remaining notes are on the crystal's structure and ground state.", "r²SCAN can give a metal moments that are too large, or that the real one lacks, and can choose the wrong order."], "caution": "The crystal's structure or ground state is in some doubt; see the notes after the results.", "values": {"filled_shells": {"Ba 5p": {"electrons_per_atom": 5.9, "centre_eV": -10.78, "lower_mark_eV": -11.0, "upper_mark_eV": -10.4}, "Y 4d": {"electrons_per_atom": 1.3, "centre_eV": -2.07, "lower_mark_eV": -4.8, "upper_mark_eV": -1.0}, "Zr 4d": {"electrons_per_atom": 1.8, "centre_eV": -2.53, "lower_mark_eV": -3.5, "upper_mark_eV": -1.6}, "O 2p": {"electrons_per_atom": 5.0, "centre_eV": -1.45, "lower_mark_eV": -2.9, "upper_mark_eV": -0.3}}, "states_at_the_fermi_level_per_eV_per_atom": 0.38, "mean_states_per_eV_per_atom_in_ranges_from_the_fermi_level": {"−1.5 to 0 eV": 1.14, "−0.3 to 0 eV": 0.82, "0 to 0.3 eV": 0.22, "0 to 1.5 eV": 0.045}, "shares_at_the_fermi_level_percent": {"O 2p": 96, "Ba 5d": 2, "the rest": 2}, "states_at_the_fermi_level_per_eV_per_atom_of_its_element": {"Ba 5d": 0.035, "Y 4d": 0.009, "Zr 4d": 0.005, "O 2p": 0.6}}, "structure": {"cell": {"a": 6.046, "c": 7.419}, "sites": [["Ba", "1a", 0, 0, 0], ["Ba", "2d", "1/3", "2/3", 0.3339], ["Y", "1b", 0, 0, 0.5], ["Zr", "2d", "1/3", "2/3", 0.8361], ["O", "3e", 0.5, 0, 0], ["O", "6i", 0.1722, 0.8278, 0.6758]], "relaxed_in": "r²SCAN", "starting_structure": "a calculated one from the Alexandria database"}, "ground_state": {"method": "r²SCAN", "program": "our DFT code", "energy_above_hull_meV_per_atom": 60, "magnetic_order": "ferromagnetic", "kind_of_order_is_decided_in_this_method": false}, "notes_on_the_results": {"notes": ["Within 1.5 eV of the Fermi level the density of states, per eV and atom and averaged over about 0.1 eV, is highest (1.52) at −0.55 eV. It stays above half of that from −2.43 to −0.12 eV, which reaches beyond those 1.5 eV. Within 1.5 eV of the Fermi level it is lowest (0.000) at the upper end of that range.", "The remaining notes are on the crystal's structure and ground state.", "The magnetic order is undecided, since the lowest states are too close to rank with confidence.", "The ground state's Fermi level lies about 0.2 eV below a gap of about 4.2 eV, with 1 hole between them for every 15 atoms. The crystal's carriers and moments are those of holes in its anions' p bands. A functional without exact exchange spreads such holes too far, and so can a hybrid on the same symmetric structure. A real crystal would probably trap them, on single anions or in bonds between two, and not be a magnetic metal."]}, "run_times": {"this_property": ["Our DFT code, r²SCAN single point with density of states, 2 runs (15 atoms, 245 k-points, 1,521-point k-mesh for the density of states, spin-polarised): 56 to 61 s each on 16 vCPUs (AMD EPYC).", "Of these, the runs added for the analysis of the shells (methods run: r²SCAN) used 16 vCPU-minutes.", "Of these, the runs added for the analysis of the Fermi level (methods run: r²SCAN) used 15 vCPU-minutes.", "A calculation may also rest on runs that weren't added for it."]}}